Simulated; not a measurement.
{"formula": "Gd7YO12", "space_group": "I2_12_12_1", "property": "relaxed structure and formation energy", "method": {"name": "r²SCAN", "program": "dft", "known_error": "On oxides and halides in our tests, it missed measured formation enthalpies by 0.07 eV per atom and volumes by 1% on average. Its competing phases and elements may have used one too. Put on one zero, their energies agreed within 0.13 meV per atom in nine of ten, but about one magnetic run in fifty ended in another state."}, "notes": ["A learned potential took the relaxation's first steps, and DFT finished it. No distortion of lower symmetry was looked for, except any that an order of spins or orbitals brings, so the crystal may be unstable against one.", "The hull is built from a list of measured and predicted phases of these elements, in the same method. Most of those were relaxed by a learned potential and then loosely by DFT, which in a few left the potential's cell as it was.", "In our tests the cohesive energies of 22 transition metals missed by 0.4 eV per atom on average, and a compound carries its elements' errors in proportion.", "A label such as Gd1 counts that element's sites, in the structure's order.", "The formation energy is relative to ferromagnetic hcp Gd, hcp Y (ferromagnetic in r²SCAN, unlike the real metal; the moments lower that metal by about 40 meV per Y atom) and O₂ molecules.", "Our list of phases has no other structure of this formula, so none was compared.", "The gap in r²SCAN is typically 20 to 30% too narrow, by our tests.", "r²SCAN can choose the wrong magnetic order, or give one to a crystal that really has none."], "caution": "Some of these results are doubtful; see the notes after them.", "structure": {"cell": {"a": 10.778, "b": 10.773, "c": 10.782}, "sites": [["Gd", "4a", 0.2183, 0, 0.25], ["Gd", "4a", 0.7194, 0, 0.25], ["Gd", "4b", 0.25, 0.7814, 0], ["Gd", "4c", 0, 0.25, 0.2177], ["Gd", "4c", 0, 0.25, 0.7192], ["Gd", "8d", 0.0003, 0.0013, 0.9992], ["Y", "4b", 0.25, 0.2821, 0], ["O", "8d", 0.0988, 0.1401, 0.3707], ["O", "8d", 0.1013, 0.3574, 0.8716], ["O", "8d", 0.1293, 0.0992, 0.6412], ["O", "8d", 0.1298, 0.4003, 0.1392], ["O", "8d", 0.1407, 0.3711, 0.5994], ["O", "8d", 0.1423, 0.131, 0.098]], "relaxed_in": "r²SCAN", "before_relaxation": {"source": "a guess, made by putting other elements into another crystal's structure, and relaxing or resizing it with learned potentials", "space_group": "I2_12_12_1", "cell": {"a": 10.773, "b": 10.775, "c": 10.777}, "sites": [["Gd", "4a", 0.2184, 0, 0.25], ["Gd", "4a", 0.719, 0, 0.25], ["Gd", "4b", 0.25, 0.7816, 0], ["Gd", "4c", 0, 0.25, 0.2174], ["Gd", "4c", 0, 0.25, 0.7191], ["Gd", "8d", 0.0001, 0.0012, 0.9995], ["Y", "4b", 0.25, 0.2821, 0], ["O", "8d", 0.0986, 0.1401, 0.3703], ["O", "8d", 0.101, 0.3574, 0.8716], ["O", "8d", 0.1292, 0.0989, 0.6411], ["O", "8d", 0.1302, 0.4003, 0.1393], ["O", "8d", 0.1406, 0.3708, 0.5992], ["O", "8d", 0.1423, 0.131, 0.0978]]}}, "values": {"formation_energy_eV_per_atom": -3.739, "energy_above_hull_meV_per_atom": 1, "cohesive_energy_eV_per_atom": 7.06, "band_gap_eV": 3.96, "gap_is_direct": false, "least_direct_gap_eV": 4.02, "density_g_per_cm3": 7.33, "volume_Å3_per_atom": 15.65, "magnetic_order": "ferrimagnetic", "kind_of_order_is_decided_in_this_method": false, "net_moment_μB_per_formula_unit": 7.0, "dimensions_of_bonding": 3, "is_polar": false, "nearest_neighbours_Å": {"Y–O": 2.26, "Gd–O": 2.28}, "neighbours": {"Gd1, Gd2, Gd3, Gd4, Gd5 and Gd6": "6 O at 2.28 to 2.39 Å", "Y": "6 O (2 at 2.26, 2 at 2.27 and 2 at 2.36 Å)", "O1, O3 and O5": "4 Gd at 2.28 to 2.38 Å", "O2 and O6": "1 Y at 2.26 to 2.27 Å and 3 Gd at 2.29 to 2.39 Å", "O4": "3 Gd (1 at 2.29, 1 at 2.30 and 1 at 2.32 Å) and 1 Y at 2.36 Å"}, "shortest_distances_of_other_pairs_Å": {"Gd–Y": 3.57, "Gd–Gd": 3.57}, "lowest_mixture_of_other_formulas": [{"formula": "Gd2O3", "space_group": "Ia-3", "share_of_atoms": 0.875, "formation_energy_eV_per_atom": -3.722, "structure_is_from": "the Materials Project"}, {"formula": "Y2O3", "space_group": "Ia-3", "share_of_atoms": 0.125, "formation_energy_eV_per_atom": -3.871, "structure_is_from": "the Materials Project"}], "energy_above_that_mixture_meV_per_atom": 1}, "notes_on_the_results": {"notes": ["Through its 6 O, each Gd shares edges with 4 to 6 Gd and 0 to 2 Y, and corners with 4 to 6 Gd (Gd–O–Gd 122 to 125°) and 0 to 2 Y. Through its 6 O, Y shares edges with 6 Gd, and corners with 6 Gd.", "The relaxed crystal is itself among the listed phases, one built by analogy with a form of DyY₇O₁₂.", "The magnetic order is undecided, since the lowest states are too close to rank with confidence.", "The band gap is indirect, from the zone-boundary point k = (0, 0, 1) to Γ. Both edges of the gap belong to the majority spin. The least direct gap within one spin lies at Γ. Here k is in the reciprocal axes of the conventional cell."]}, "run_times": {"relaxation_and_ground_state": ["The learned potential PET-OMat, first guess at the structure, which DFT may not use (40 atoms): 8 s on 4 vCPUs (Intel Xeon).", "r²SCAN single point, 93 runs (spin-polarised): from 20 s (40 atoms, 3×3×3 k-mesh, light settings) to 3.0 min (80 atoms, 36 k-points) on 16 vCPUs, summing to 51 min.", "r²SCAN relaxation (40 atoms, 3×3×3 k-mesh, spin-polarised, 6 steps): 67 s on 16 vCPUs (AMD EPYC).", "r²SCAN single point with band energies, 2 runs (40 atoms, 72 k-points, spin-polarised): 76 s (bands at 8 k-points) and 1.9 min (bands at 38 k-points) on 16 vCPUs (AMD EPYC).", "Together these used 15 vCPU-hours."]}}